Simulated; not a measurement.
{"formula": "Y3Ni2IrIn3", "space_group": "P-62m", "property": "orbital make-up of the electronic states", "method": {"name": "r²SCAN, with Löwdin's projections of the states", "program": "our DFT code", "known_error": "In our tests on 61 crystals, our DFT code and VASP agreed within 0.05 eV on a centre and 1 point on a share nine times in ten, but another choice of orbitals often changes a share by 10 to 60% of itself, and typically moves a centre by 0.1 eV, or by 0.3 for an early metal's d and 0.7 for a metal's p."}, "notes": ["Our DFT code projects the states on free atoms' orbitals, made orthogonal by Löwdin's method, and our own script averages over energy, so counts and shares are approximate.", "A shell's centre is the mean energy of the middle 80% of its filled states, over all its element's atoms, and its marks are the means around their 10% and 90% points. Its count includes its share of the bonds, so a formally empty shell has one too.", "Energies are from the Fermi level, and states are counted down to −12 eV, or −17 for Y 4d, In 5s and In 5p. A shell may have gaps between its marks, so its centre is a mean and needn't be a level. Weight in a distant band can pull a mark far out, and the centre too.", "Densities of states are of both spins, and are converged to about 5%, except beside narrow peaks and in dips. Those at the Fermi level are averaged over about 0.1 eV, so beside a steep edge they take in its tail.", "The rest of the states lies in shells that aren't named, such as most elements' outer s, or in no orbital, as between the atoms. Most metals' empty p shells aren't projected on, so their neighbours' counts and shares take in part of that weight.", "The d shell of Y is wide enough to take in part of the neighbours' states, so its weight in the filled states and at the Fermi level can be too high.", "These states are calculated without spin–orbit coupling, which would split In 5p and Ir 5d."], "structure": {"cell": {"a": 7.382, "c": 3.946}, "sites": [["Y", "3f", 0.4043, 0, 0], ["Ni", "2d", "1/3", "2/3", 0.5], ["Ir", "1a", 0, 0, 0], ["In", "3g", 0.7376, 0, 0.5]], "relaxed_in": "r²SCAN", "starting_structure": "a calculated one from the Open Quantum Materials Database"}, "values": {"filled_shells": {"Y 4d": {"electrons_per_atom": 2.1, "centre_eV": -2.14, "lower_mark_eV": -5.3, "upper_mark_eV": -0.2}, "Ni 3d": {"electrons_per_atom": 8.9, "centre_eV": -1.61, "lower_mark_eV": -2.2, "upper_mark_eV": -1.0}, "Ir 5d": {"electrons_per_atom": 8.1, "centre_eV": -2.35, "lower_mark_eV": -3.9, "upper_mark_eV": -1.1}, "In 5s": {"electrons_per_atom": 1.1, "centre_eV": -5.99, "lower_mark_eV": -8.0, "upper_mark_eV": -2.3}, "In 5p": {"electrons_per_atom": 2.3, "centre_eV": -2.6, "lower_mark_eV": -5.6, "upper_mark_eV": -0.4}}, "states_at_the_fermi_level_per_eV_per_atom": 0.84, "mean_states_per_eV_per_atom_in_ranges_from_the_fermi_level": {"−1.5 to 0 eV": 0.91, "−0.3 to 0 eV": 0.79, "0 to 0.3 eV": 0.83, "0 to 1.5 eV": 0.53}, "shares_at_the_fermi_level_percent": {"Y 4d": 41, "In 5p": 28, "Ni 3d": 13, "Ir 5d": 7, "In 5s": 1, "the rest": 11}, "states_at_the_fermi_level_per_eV_per_atom_of_its_element": {"Y 4d": 1.03, "Ni 3d": 0.47, "Ir 5d": 0.51, "In 5s": 0.032, "In 5p": 0.69}}, "ground_state": {"method": "r²SCAN", "program": "our DFT code", "energy_above_hull_meV_per_atom": 57, "magnetic_order": "none"}, "notes_on_the_results": {"notes": ["Within 1.5 eV of the Fermi level the density of states, per eV and atom and averaged over about 0.1 eV, is highest (2.94) at the lower end of that range. Within 1.5 eV of the Fermi level it is lowest (0.33) at the upper end of that range."]}, "run_times": {"this_property": ["Our DFT code, r²SCAN single point with density of states (9 atoms, 324 k-points, 2,057-point k-mesh for the density of states): 28 s on 16 vCPUs (AMD EPYC)."]}}